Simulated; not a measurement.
{"formula": "RuGe", "space_group": "P2_13", "property": "surface energy and band edges", "of": {"face": "(1 1 1)", "terminations": ["Ru, with 3 Ge at 0.61 Å beneath it as cut", "Ge, with 3 Ru at 1.02 Å beneath it as cut"]}, "method": {"name": "r²SCAN on a slab, with HSE06 for the band edges that are marked so", "program": "dft", "known_error": "In our tests on ten faces, ionisation energies were on average 0.4 eV off in HSE06 and 0.8 in r²SCAN, and up to 1.1 and 1.7 too low (MgO), and seven faces' affinities 0.3 and 0.4 eV off on average, and up to 0.9 and 1.2; the surface energy is untested."}, "notes": ["The band edges given are the crystal's own.", "The surface stress is rough: in our test on one face of a metal, it went from 0.8 to 1.9 N/m with the mesh and the thickness.", "The cut breaks 29.4 Ru–Ge (2.47 to 2.80 Å) and 14.7 Ru–Ru (2.97 Å) bonds per nm², for the two new faces together.", "The slab's two sides differ, so its energy and stress are their means, and any pair of numbers is in the order of the terminations.", "The slab is bare and stoichiometric. A learned potential (PET-OMat) chose its cut and starting positions, from which r²SCAN relaxed it, with its middle held. A reconstruction may have been missed.", "The remaining notes are on the crystal's structure and ground state.", "In an intermetallic compound, boride, carbide or silicide of a transition metal, the gap in r²SCAN can be too wide as well as too narrow."], "caution": "Some of these results are doubtful; see the notes after them.", "values": {"mean_surface_energy_J_per_m2": 1.9, "ionisation_energy_eV": [4.57, 4.92], "electron_affinity_eV": [4.38, 4.73], "ionisation_energy_hse06_eV": [4.68, 4.97], "electron_affinity_hse06_eV": [4.07, 4.36], "work_function_eV": [4.56, 4.91], "mean_tensile_surface_stress_averaged_over_directions_N_per_m": 1.8, "outer_atoms_move_out_from_slab_middle_A": [{"Ru": -0.22}, {"Ge": -0.15}]}, "structure": {"cell": {"a": 4.854}, "sites": [["Ru", "4a", 0.3727, 0.3727, 0.3727], ["Ge", "4a", 0.6639, 0.6639, 0.6639]], "relaxed_in": "r²SCAN", "starting_structure": "a calculated one from the Materials Project", "slab": {"atoms": 48, "thickness_A": 16.8, "surface_cell": {"a": 6.86, "b": 6.86, "gamma": 60.0}}}, "ground_state": {"method": "r²SCAN", "program": "dft", "energy_above_hull_meV_per_atom": 7, "magnetic_order": "none"}, "notes_on_the_results": {"notes": ["The slab has next to no gap, because its faces have states of their own or charge passes between them. Moments or a larger reconstruction could open a gap and lower the energy.", "The band edges in HSE06 rest on its gap for the crystal, of 0.61 eV. In our tests on eight semiconductors of Ru or Ir, HSE06's gaps were 0.3 eV wider than measured on average, and r²SCAN's were the nearer in six.", "HSE06 was run on a mesh that is coarse for a slab with no gap, so its band edges are less sure.", "Another cut of this face gives 1.92 J/m², as the mean of its two sides.", "The remaining notes are on the crystal's structure and ground state.", "Learned potentials relaxed some other structures of this formula and put them higher, and DFT didn't calculate them, so one may still be lower."]}, "run_times": {"this_property": ["The learned potential PET-OMat, first guess at the structure, which DFT may not use (8 atoms): 14 s on 4 vCPUs (AMD EPYC).", "The learned potential PET-OMat, screening and relaxations of candidate slabs, 3 runs (at most 128 atoms): from 31 s (1 face) to 2.1 min (8 faces) on 16 vCPUs (AMD EPYC), summing to 3.6 min.", "r²SCAN relaxation in a fixed cell, 12 runs (cell with vacuum): from 42 s (32 atoms, 16 k-points, 4 steps) to 25 min (40 atoms, 48 k-points, 9 steps) on 16 vCPUs, summing to 50 min.", "r²SCAN single point, 12 runs (cell with vacuum): from 24 s (32 atoms, 64 k-points) to 6.7 min (40 atoms, 144 k-points) on 16 vCPUs (AMD EPYC), summing to 18 min.", "r²SCAN single point, 8 runs: from 59 s (24 atoms, 15 k-points, cell with vacuum) to 3.8 min (8 atoms, 1,824 k-points) on 4 vCPUs (AMD EPYC), summing to 14 min.", "HSE06 single point with band energies, 4 runs (8 atoms, 128 k-points): from 23 s (bands at 2 k-points) to 2.1 min (bands at 15 k-points) on 16 vCPUs, summing to 5.9 min.", "r²SCAN single point with band energies, 2 runs (8 atoms, bands at 1 k-point): 3 s (128 k-points) and 15 s (250 k-points) on 4 vCPUs (AMD EPYC).", "r²SCAN single point with band energies, 2 runs (48 atoms, 64 k-points, bands at 8 k-points, cell with vacuum): 1.7 to 4.9 min each on 16 vCPUs (AMD EPYC).", "HSE06 single point, 4 runs (cell with vacuum): from 11 min (24 atoms, 15 k-points) to 17 min (32 atoms, 9 k-points) on 16 vCPUs, summing to 54 min.", "Together these used 38 vCPU-hours.", "These runs were for 4 cuts of its faces together."]}}